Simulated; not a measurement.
{"formula": "Mg6Pd2Cu", "space_group": "P-3m1", "property": "electric field gradients and quadrupole couplings", "method": {"name": "r²SCAN", "program": "our DFT code", "known_error": "In our tests on 74 crystals, 83 quadrupole couplings of various elements lay typically 10% from the measured ones, and within 25% four times in five, though small ones can be far off."}, "notes": ["The gradients are for atoms at rest. Vzz is the tensor's principal value of largest size. A coupling is the size of eQVzz/h, for the isotope's tabulated quadrupole moment Q (Stone, IAEA, INDC(NDS)-0833, 2021). A site's number counts its element's sites in the structure's order.", "The gradient at Pd is what is left of large parts that cancel. In our repeats of gradients over 0.3 × 10²¹ V/m² that passed our other checks, our DFT code's and VASP's sizes differed by over a quarter at 3 of 36 sites of Pd and 12 of 55 of Pt."], "caution": "Some of these results are doubtful; see the notes after them.", "values": {"sites": {"Mg1": {"Vzz_1e21_V_per_m2": 0.84, "asymmetry": 0.0, "isotope": "25Mg", "quadrupole_coupling_size_MHz": 4.05, "highest_NQR_line_MHz": 1.22}, "Mg2": {"Vzz_1e21_V_per_m2": 0.17, "asymmetry": 0.0, "isotope": "25Mg", "quadrupole_coupling_size_MHz": 0.803, "highest_NQR_line_MHz": 0.241}, "Mg3": {"Vzz_1e21_V_per_m2": -0.94, "asymmetry": 0.0, "isotope": "25Mg", "quadrupole_coupling_size_MHz": 4.52, "highest_NQR_line_MHz": 1.36}, "Pd": {"Vzz_1e21_V_per_m2": -1.53, "asymmetry": 0.0, "isotope": "105Pd", "quadrupole_coupling_size_MHz": 24.4, "highest_NQR_line_MHz": 7.32}, "Cu": {"Vzz_1e21_V_per_m2": 0.84, "asymmetry": 0.0, "Vzz_axis": "along c (towards a neighbouring Mg)", "isotope": "63Cu", "quadrupole_coupling_size_MHz": 4.45, "highest_NQR_line_MHz": 2.23}}}, "structure": {"cell": {"a": 4.59, "c": 8.578}, "sites": [["Mg", "2c", 0, 0, 0.2984], ["Mg", "2d", "1/3", "2/3", 0.0894], ["Mg", "2d", "1/3", "2/3", 0.4373], ["Pd", "2d", "1/3", "2/3", 0.7588], ["Cu", "1a", 0, 0, 0]], "relaxed_in": "r²SCAN", "starting_structure": "a calculated one from the Alexandria database"}, "ground_state": {"method": "r²SCAN", "program": "our DFT code", "energy_above_hull_meV_per_atom": 51, "magnetic_order": "none"}, "notes_on_the_results": {"notes": ["By Löwdin's projections, Cu's d orbitals hold 9.88 electrons, and dxy + dx²−y² − (dxz + dyz)/2 − dz² is 0.00, with z along the axis of Vzz. These counts move charge from anions to cations, so they compare only between sites with like neighbours, and to about 0.03 electron. A positive imbalance makes Vzz more positive, but uneven p orbitals, which aren't counted, often outweigh it.", "At Mg1, Mg2, Mg3 and Pd, a coarser mesh of k-points may change the gradient by up to a quarter, or by 0.04 × 10²¹ V/m² where it is small."]}, "run_times": {"this_property": ["Our DFT code, r²SCAN single point with electric field gradients, 2 runs (9 atoms): 9 s (1,536 k-points) and 14 s (3,087 k-points) on 16 vCPUs (AMD EPYC).", "Our DFT code, r²SCAN single point (9 atoms, 726 k-points): 20 s on 4 vCPUs (AMD EPYC).", "Together these used 7.5 vCPU-minutes."]}}